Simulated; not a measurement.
{"formula": "Y3BS6", "space_group": "Cmc2_1", "property": "elastic stiffness", "method": {"name": "r²SCAN, from the stresses under strains of about 1% with the atoms relaxed, at 0 K", "program": "dft", "known_error": "In our tests of r²SCAN on semiconductors and insulators without moments, the bulk modulus was typically 6% from the measured one (167 crystals), and the shear modulus 4%, mostly too high (57)."}, "notes": ["The constants are the independent ones, in Voigt's notation, with x along a and y in the plane of a and b.", "The first three moduli are a polycrystal's, as Hill's means of Reuss's and Voigt's bounds, and they give the sound speeds and the Debye temperature. The hydrostatic bulk modulus is a single crystal's, in the limit of zero pressure. The minimum conductivity is Cahill's estimate of what vibrations alone would carry in the same solid fully disordered, at high temperature, and isn't the crystal's.", "An elastically stable crystal can still have unstable vibrations.", "The remaining notes are on the crystal's structure and ground state.", "The gap in r²SCAN is typically 20 to 30% too narrow, by our tests."], "values": {"bulk_modulus_GPa": 70.9, "shear_modulus_GPa": 32.4, "young_modulus_GPa": 84.4, "poisson_ratio": 0.3, "elastically_stable": true, "elastic_constants_GPa": {"C11": 139, "C12": 41.7, "C13": 50.1, "C22": 113, "C23": 35.5, "C33": 138, "C44": 21.6, "C55": 29.7, "C66": 29.3}, "density_g_per_cm3": 3.62, "hydrostatic_bulk_modulus_GPa": 70.3, "bulk_modulus_bounds_GPa": [70.3, 71.6], "shear_modulus_bounds_GPa": [31.2, 33.6], "universal_anisotropy_index": 0.4, "bulk_over_shear_modulus": 2.19, "young_moduli_along_x_y_z_GPa": [113, 96.6, 116], "linear_compressibilities_along_x_y_z_per_TPa": [3.81, 6.12, 4.29], "longitudinal_sound_speed_km_per_s": 5.61, "transverse_sound_speed_km_per_s": 2.99, "mean_sound_speed_km_per_s": 3.34, "debye_temperature_K": 358, "minimum_lattice_thermal_conductivity_W_per_m_K": 0.83}, "structure": {"cell": {"a": 10.594, "b": 13.019, "c": 6.249}, "sites": [["Y", "4a", 0, 0.101, 0], ["Y", "8b", 0.1829, 0.3983, 0.0941], ["B", "4a", 0, 0.3039, 0.6433], ["S", "4a", 0, 0.292, 0.3317], ["S", "4a", 0, 0.4454, 0.7577], ["S", "8b", 0.1484, 0.2426, 0.7783], ["S", "8b", 0.1623, 0.0304, 0.2979]], "relaxed_in": "r²SCAN", "starting_structure": "a calculated one from the Alexandria database"}, "ground_state": {"method": "r²SCAN", "program": "dft", "energy_above_hull_meV_per_atom": 49, "magnetic_order": "none"}, "run_times": {"this_property": ["r²SCAN relaxation in a fixed cell for the elastic constants, 7 runs (20 atoms, 48 k-points): from 9 s (1 step) to 36 s (5 steps) on 16 vCPUs (AMD EPYC), summing to 3.0 min."]}}